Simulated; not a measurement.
{"formula": "KBiPo2", "space_group": "R-3m", "property": "spin–orbit splittings at the band edges", "method": {"name": "r²SCAN with spin–orbit coupling", "program": "dft", "known_error": "In our tests on 11 semiconductors with no atom heavier than tellurium, r²SCAN's split-off energies were typically 5% under the measured ones (in Carrier and Wei, arXiv:cond-mat/0403409), while its gaps are usually too narrow, and its spin splittings have had only one test against measurement (Sakano et al., arXiv:1205.3005)."}, "notes": ["The bands, and so the gap, were made self-consistent with spin–orbit coupling, with no atom moved.", "The remaining notes are on the crystal's structure and ground state.", "Nearly all the compounds of Po from which the hull is built are copies of like elements' compounds, so a missing competing phase is likelier than usual.", "Without spin–orbit coupling, the gap in r²SCAN+rVV10 of a compound of Pb, Bi or Po can be far wider than the real one, as it is in PbTe and Bi₂Te₃.", "With spin–orbit coupling a gap in r²SCAN+rVV10 is usually too narrow, so it needn't be nearer the real one than the gap without."], "structure": {"cell": {"a": 4.631, "c": 25.157}, "sites": [["K", "3a", 0, 0, 0], ["Bi", "3b", 0, 0, 0.5], ["Po", "6c", 0, 0, 0.2387]], "relaxed_in": "r²SCAN+rVV10", "starting_structure": "a guess, made by putting other elements into another crystal's structure, with its cell estimated from like compounds, by learned potentials and a fit to DFT's volumes"}, "values": {"r²SCAN_gap_without_the_coupling_eV": 0.8, "r²SCAN_gap_with_the_coupling_eV": 0.0}, "ground_state": {"method": "r²SCAN+rVV10", "program": "dft", "energy_above_hull_meV_per_atom": 0, "magnetic_order": "none"}, "notes_on_the_results": {"notes": ["With the coupling any gap is under 0.05 eV in this functional, so there are no band edges to tell of.", "The remaining notes are on the crystal's structure and ground state.", "Spin–orbit coupling takes the ground state's density of states at the Fermi level from 0.00 to 0.08 per eV per atom."]}, "run_times": {"this_property": ["r²SCAN single point, 2 runs (4 atoms): 4 s (64 k-points) and 8 s (256 k-points) on 4 vCPUs (Intel Xeon).", "r²SCAN single point with band energies, 3 runs (4 atoms, 196 k-points): from 8 s (bands at 15 k-points) to 14 s (bands at 99 k-points) on 4 vCPUs (Intel Xeon), summing to 32 s.", "r²SCAN+SOC single point with band energies (4 atoms, 108 k-points, with a search for the band edges over many further k-points): 69 s on 16 vCPUs (Intel Xeon).", "Together these used 21 vCPU-minutes."]}}